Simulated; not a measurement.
{"formula": "Ba2Ca6Pt", "space_group": "Fm-3m", "property": "plasma frequency and Fermi velocity", "method": {"name": "r²SCAN", "program": "The DFT code and BoltzTraP2 26.3.1", "known_error": "In our tests on 28 metals, its plasma frequencies missed the measured ones by 13% in the median and were mostly too high, most of all in the magnets Fe and FeSn, at 1.7 and 2.6 times the measured."}, "notes": ["BoltzTraP2 interpolated the bands from 328 irreducible k-points. The sums over the Fermi surface are at 300 K, without spin–orbit coupling. The plasma frequency is Drude's, unscreened. All electrons are taken to have one mean free path λ, which isn't calculated. Correlations that make electrons heavier are left out.", "These are the figures of the magnetic order that is given, and can change much with that order."], "caution": "The crystal's structure or ground state is in some doubt; see the notes after the results.", "values": {"plasma_frequency_eV": 2.36, "rms_fermi_velocity_1e5_m_per_s": 3.69, "resistivity_times_mean_free_path_1e-16_ohm_m2": 33.9, "spin_polarisation_of_current_percent": -9}, "structure": {"cell": {"a": 11.628}, "sites": [["Ba", "8c", 0.25, 0.25, 0.25], ["Ca", "24e", 0.2438, 0, 0], ["Pt", "4a", 0, 0, 0]], "relaxed_in": "r²SCAN", "starting_structure": "a calculated one from the Alexandria database"}, "ground_state": {"method": "r²SCAN", "program": "dft", "energy_above_hull_meV_per_atom": 15, "magnetic_order": "ferromagnetic"}, "notes_on_the_results": {"notes": ["The mean plasma frequency is 1.60 eV for the majority spin and 1.74 eV for the minority spin, which add in squares. In these sums the two spins have 0.31 and 0.37 states per eV and atom, with root-mean-square velocities of 3.69 and 3.69 × 10⁵ m/s. With one relaxation time, the current's spin polarisation is 9%, in favour of the minority spin.", "The remaining notes are on the crystal's structure and ground state.", "DFT often gives a metal weak moments that the real one lacks, so this one's may not be real."]}, "run_times": {"this_property": ["r²SCAN single point with band energies, 9 runs (9 atoms, 6×6×6 k-mesh, spin-polarised): from 17 s (bands at 16 k-points) to 45 s (bands at 320 k-points) on 16 vCPUs (AMD EPYC), summing to 4.6 min.", "BoltzTraP2, band interpolation and Boltzmann transport, 5 runs (9 atoms, 14 bands): from 2 s (16 irreducible k-points) to 7 s (328 irreducible k-points) on 4 vCPUs (AMD EPYC), summing to 21 s.", "Together these used 75 vCPU-minutes."]}}